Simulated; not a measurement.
{"formula": "CuAl2Br8", "space_group": "C2/m", "property": "electric field gradients and quadrupole couplings", "method": {"name": "r²SCAN+U+rVV10 (U = 3 eV on Cu)", "program": "dft", "known_error": "In our tests on 74 crystals, none a known magnet or with a U, 83 quadrupole couplings lay typically 10% from the measured ones, but small ones can be far off, and in four salts with nearly degenerate d orbitals Fe's Mössbauer splittings were mostly 1.6 to 3 times too large."}, "notes": ["The gradients are for atoms at rest. Vzz is the tensor's principal value of largest size. A coupling is the size of eQVzz/h, for the isotope's tabulated quadrupole moment Q (Stone, IAEA, INDC(NDS)-0833, 2021). A site's number counts its element's sites in the structure's order.", "The gradients are those of the magnetic state, whose order, uneven filling of the orbitals or slight distortion can give a site a gradient or an asymmetry that the structure's symmetry forbids. Where it makes a site's atoms differ, the largest is given. An NQR line leaves out the hyperfine field of that order, which would split it.", "The remaining notes are on the crystal's structure and ground state.", "In our tests on five chlorides and bromides, the gap in r²SCAN with a U was up to 1.5 eV too narrow.", "r²SCAN+U+rVV10 can choose the wrong magnetic order, or give one to a crystal that really has none."], "caution": "The crystal's structure or ground state is in some doubt; see the notes after the results.", "values": {"sites": {"Cu": {"Vzz_1e21_V_per_m2": -12.5, "asymmetry": 0.03, "Vzz_axis": "at 90° to its shortest bond (to Br)", "isotope": "63Cu", "quadrupole_coupling_size_MHz": 66.5, "highest_NQR_line_MHz": 33.3}, "Al": {"Vzz_1e21_V_per_m2": 1.92, "asymmetry": 0.66, "isotope": "27Al", "quadrupole_coupling_size_MHz": 6.81, "highest_NQR_line_MHz": 1.91}, "Br1": {"Vzz_1e21_V_per_m2": 29.5, "asymmetry": 0.14, "isotope": "79Br", "quadrupole_coupling_size_MHz": 221, "highest_NQR_line_MHz": 111}, "Br2": {"Vzz_1e21_V_per_m2": 30.9, "asymmetry": 0.04, "isotope": "79Br", "quadrupole_coupling_size_MHz": 230, "highest_NQR_line_MHz": 115}, "Br3": {"Vzz_1e21_V_per_m2": -30.3, "asymmetry": 0.17, "isotope": "79Br", "quadrupole_coupling_size_MHz": 226, "highest_NQR_line_MHz": 113}}}, "structure": {"cell": {"a": 13.226, "b": 7.995, "c": 6.309, "beta": 92.74}, "sites": [["Cu", "2a", 0, 0, 0], ["Al", "4i", 0.183, 0, 0.3771], ["Br", "4i", 0.1807, 0, 0.7379], ["Br", "4i", 0.344, 0, 0.2726], ["Br", "8j", 0.0832, 0.2174, 0.2238]], "relaxed_in": "r²SCAN+U+rVV10 (U = 3 eV on Cu)", "starting_structure": "a calculated one from the Alexandria database"}, "ground_state": {"method": "r²SCAN+U+rVV10", "program": "dft", "energy_above_hull_meV_per_atom": 12, "magnetic_order": "antiferromagnetic", "kind_of_order_is_decided_in_this_method": false}, "notes_on_the_results": {"notes": ["By Löwdin's projections, Cu's d orbitals hold 9.53 electrons, and dxy + dx²−y² − (dxz + dyz)/2 − dz² is −0.44, with z along the axis of Vzz. These counts move charge from anions to cations, so they compare only between sites with like neighbours, and to about 0.03 electron. A positive imbalance makes Vzz more positive, but uneven p orbitals, which aren't counted, often outweigh it.", "The remaining notes are on the crystal's structure and ground state.", "The crystal's relaxation moved far from the starting structure.", "Another structure of this formula, one built by analogy in space group P2_1/c, lies 5 meV per atom below the crystal.", "The magnetic order is undecided, since the lowest states are too close to rank with confidence.", "The electrons with a U may settle in several states, and this is the lowest that a search found in this cell."]}, "run_times": {"this_property": ["r²SCAN+U+rVV10 single point with electric field gradients (22 atoms, 60 k-points, spin-polarised): 23 s on 16 vCPUs (Intel Xeon).", "r²SCAN+U+rVV10 single point (22 atoms, 60 k-points, spin-polarised): 34 s on 16 vCPUs (Intel Xeon).", "Together these used 15 vCPU-minutes."]}}